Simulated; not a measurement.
{"material": "amorphous Zr₆₉Ca₁₉B₇P₅", "nominal_atomic_percent": {"B": 7.0, "Ca": 19.0, "P": 5.0, "Zr": 69.0}, "how_its_cells_were_made": "The learned potential PET-MAD-S 1.6 cooled 6 melts of about 100 atoms (starting temperature 3600 to 4100 K) at 99 to 110 K/ps, with its pressure corrected to DFT's, to 45% of their starting temperature, and then to 300 K in a few ps. VASP, in r²SCAN at one k-point, without spin, then relaxed each glass's atoms and volume at 0 K. So fast a quench leaves more disorder than a real glass has, and the composition may really crystallise or unmix.", "caution": "Some of these results are doubtful; see the notes after them.", "cell": "Number 5 of 6. One cell's values scatter about the glass's.", "atoms_in_the_cell": {"B": 7, "Ca": 19, "P": 5, "Zr": 69}, "structure": {"method": "A learned potential's quench, relaxed in r²SCAN by VASP.", "cubic_cell_side_angstrom": 13.375, "positions_angstrom": {"B": [[7.34, 4.48, 11.15], [6.73, 2.88, 11.47], [4.56, 5.96, 11.46], [9.16, 6.67, 13.15], [10.48, 1.56, 7.95], [11.88, 5.99, 7.62], [11.35, 6.01, 3.64]], "Ca": [[5.39, 9.07, 7.27], [9.1, 8.79, 11.04], [2.12, 7.56, 11.56], [5.26, 9.65, 10.73], [12.43, 7.8, 9.61], [2.9, 4.73, 2.21], [3.02, 7.07, 5.37], [6.53, 6.86, 4.77], [5.93, 3.56, 2.9], [7.35, 4.01, 6.71], [1.07, 10.62, 11.17], [7.33, 6.42, 8.91], [0.13, 4.95, 9.92], [13.33, 11.21, 1.4], [3.29, 6.41, 8.92], [11.52, 0.4, 2.96], [3.88, 3.73, 5.96], [0.55, 4.7, 6.63], [9.97, 7.92, 7.7]], "P": [[5.25, 6.01, 7.11], [1.53, 0.43, 2.36], [2.81, 10.23, 8.72], [10.7, 2.9, 1.24], [1.5, 0.25, 10.43]], "Zr": [[4.93, 12.52, 12.64], [4.41, 7.04, 0.35], [9.1, 4.49, 3.38], [5.58, 4.24, 13.08], [6.87, 6.75, 12.02], [11.42, 10.92, 9.38], [8.74, 2.84, 10.1], [12.58, 13.24, 11.75], [5.25, 4.09, 9.95], [5.86, 12.31, 7.0], [3.48, 10.04, 0.24], [2.4, 2.44, 9.1], [11.83, 7.76, 12.75], [6.33, 9.64, 0.75], [6.59, 1.15, 4.9], [0.26, 5.46, 0.07], [1.57, 8.05, 1.34], [11.37, 3.3, 11.95], [1.28, 2.41, 4.15], [7.93, 11.65, 12.14], [4.23, 8.83, 2.88], [10.52, 5.19, 5.81], [1.99, 13.16, 13.13], [10.81, 5.63, 1.24], [10.57, 10.45, 3.68], [12.22, 10.43, 6.22], [12.6, 1.49, 9.31], [10.95, 10.94, 12.56], [3.7, 12.57, 9.49], [3.75, 0.54, 4.4], [0.58, 12.12, 8.26], [0.06, 2.41, 1.09], [8.88, 12.0, 1.5], [2.92, 4.42, 12.23], [3.85, 1.47, 1.24], [7.73, 9.61, 3.23], [0.63, 12.73, 4.79], [1.04, 9.39, 4.2], [9.48, 8.85, 0.94], [9.68, 2.17, 5.49], [8.16, 0.75, 7.59], [12.21, 8.17, 2.39], [9.92, 0.79, 13.1], [12.54, 1.76, 6.36], [9.87, 0.01, 10.08], [3.03, 11.6, 2.65], [1.0, 8.88, 7.46], [0.38, 5.97, 3.4], [5.92, 12.63, 2.23], [10.85, 3.99, 8.36], [2.17, 0.81, 6.76], [9.78, 5.64, 11.05], [10.76, 12.73, 7.03], [8.54, 3.93, 13.21], [8.17, 11.26, 8.9], [11.92, 3.54, 3.6], [5.54, 11.06, 4.56], [6.86, 1.14, 13.25], [8.48, 12.62, 4.63], [9.58, 7.57, 4.13], [8.55, 10.21, 6.09], [4.16, 1.7, 11.47], [2.87, 11.15, 6.04], [12.3, 7.51, 5.57], [0.85, 2.44, 11.77], [5.0, 1.49, 7.85], [8.54, 1.62, 2.3], [6.72, 0.46, 10.24], [7.5, 6.49, 1.55]]}}, "density": {"method": "The volume that VASP's r²SCAN gave after the learned potential's quench.", "known_error": "Against 31 measured amorphous metals it was 3% high on average, and its root-mean-square error in a change was 9%.", "g_per_cm3": 5.06}, "resistivity": {"method": "Calculated by the Kubo–Greenwood formula, in r²SCAN without spin, by our plane-wave PAW DFT code, at 500 eV on a shifted 3×3×3 mesh. The formula's delta function is broadened to a half-width of 0.1 eV at 1/e of its height. The conductivity is averaged over the axes. The structure is VASP's relaxed one, with no thermal motion, so the temperature enters only by the Fermi function. Spin–orbit coupling, localisation beyond the cell, and a real sample's impurities, voids and surfaces are left out.", "known_error": "It narrowly missed our bar on 93 measured amorphous metals with under 40% of Mn, Fe and Co. It was about 10% low on average, and the root-mean-square error of the logarithm was 26% (32% among films), against 53% for one constant. By a split made afterwards, the 71 that are based on transition metals give 21% against 28%, with 83% of clearly different pairs in the right order, where our bar is 85%. All ten that measure over 300 µΩ cm came out at 0.4 to 0.7 of that. Only one of the 93 held nitrogen, and none was a boride or phosphide of an early transition metal.", "cautions": ["Some of these results are doubtful; see the notes after them."], "at_300_k_microohm_cm": 211.0, "at_other_broadenings_microohm_cm": {"0.05 eV": 218.0, "0.2 eV": 202.0, "0.4 eV": 194.0}, "notes_on_the_results": {"cautions": ["In this cell, the program found no broadening at which the conductivity is level at 300 K.", "The ten checked alloys that were calculated at over 200 µΩ cm came out at 0.5 to 1.4 of their measured values, and mostly too low."]}}, "density_of_states": {"method": "Our sums over the same levels, in r²SCAN without spin, by our plane-wave PAW DFT code, each broadened by exp(−x²/s²) with s = 0.15 eV, and counting both spins.", "known_error": "It wasn't checked against measurements. A measured Sommerfeld coefficient is larger than the bare one, by the electrons' coupling to vibrations and spins.", "at_the_fermi_level_per_ev_and_atom": 0.95}, "notes_on_the_results": {"caution": ["Some or all of this alloy's cells have partly unmixed, into domains about as wide as a cell. So the values can depend on the cell's size, and needn't be a uniform glass's."]}, "run_times": ["r²SCAN ground state and Kubo–Greenwood sums in our DFT code (100 atoms): 403 s on 16 vCPUs (AMD EPYC)."]}